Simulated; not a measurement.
{"formula": "Lu2SiO5", "space_group": "C2/c", "property": "electric field gradients and quadrupole couplings", "method": {"name": "r²SCAN", "program": "dft", "known_error": "In our tests on 74 crystals, 83 quadrupole couplings of various elements lay typically 10% from the measured ones, and within 25% four times in five, though small ones can be far off."}, "notes": ["The gradients are for atoms at rest. Vzz is the tensor's principal value of largest size. A coupling is the size of eQVzz/h, for the isotope's tabulated quadrupole moment Q (Stone, IAEA, INDC(NDS)-0833, 2021). A site's number counts its element's sites in the structure's order.", "Spin–orbit coupling is left out, which can move the gradients at and beside Lu. In our tests it moved some heavy elements' by next to nothing, and Bi's in Bi₂Se₃ by over half.", "The remaining notes are on the crystal's structure and ground state.", "The gap in r²SCAN is typically 20 to 30% too narrow, by our tests."], "caution": "Some of these results are doubtful; see the notes after them.", "structure": {"cell": {"a": 14.257, "b": 6.641, "c": 10.224, "beta": 122.17}, "sites": [["Lu", "8f", 0.0371, 0.2438, 0.4674], ["Lu", "8f", 0.1408, 0.1225, 0.8371], ["Si", "8f", 0.1823, 0.4077, 0.3067], ["O", "8f", 0.0178, 0.0969, 0.8977], ["O", "8f", 0.0888, 0.4919, 0.1368], ["O", "8f", 0.1203, 0.2108, 0.3249], ["O", "8f", 0.2018, 0.15, 0.6769], ["O", "8f", 0.202, 0.4282, 0.9367]], "relaxed_in": "r²SCAN", "starting_structure": "a measured one from the Crystallography Open Database"}, "values": {"sites": {"Lu1": {"Vzz_1e21_V_per_m2": 18.0, "asymmetry": 0.46, "isotope": "175Lu", "quadrupole_coupling_size_MHz": 1515, "highest_NQR_line_MHz": 317}, "Lu2": {"Vzz_1e21_V_per_m2": 19.5, "asymmetry": 0.65, "isotope": "175Lu", "quadrupole_coupling_size_MHz": 1645, "highest_NQR_line_MHz": 337}, "Si": {"Vzz_1e21_V_per_m2": 1.34, "asymmetry": 0.77}, "O1": {"Vzz_1e21_V_per_m2": 1.15, "asymmetry": 0.82, "Vzz_axis": "at 73° to its shortest bond (to Lu)", "isotope": "17O", "quadrupole_coupling_size_MHz": 0.713, "highest_NQR_line_MHz": 0.194}, "O2": {"Vzz_1e21_V_per_m2": 3.71, "asymmetry": 0.41, "Vzz_axis": "towards a neighbouring Si", "isotope": "17O", "quadrupole_coupling_size_MHz": 2.3, "highest_NQR_line_MHz": 0.669}, "O3": {"Vzz_1e21_V_per_m2": 3.57, "asymmetry": 0.37, "Vzz_axis": "towards a neighbouring Si", "isotope": "17O", "quadrupole_coupling_size_MHz": 2.21, "highest_NQR_line_MHz": 0.646}, "O4": {"Vzz_1e21_V_per_m2": 4.81, "asymmetry": 0.57, "Vzz_axis": "towards a neighbouring Si", "isotope": "17O", "quadrupole_coupling_size_MHz": 2.98, "highest_NQR_line_MHz": 0.847}, "O5": {"Vzz_1e21_V_per_m2": 3.66, "asymmetry": 0.24, "Vzz_axis": "towards a neighbouring Si", "isotope": "17O", "quadrupole_coupling_size_MHz": 2.26, "highest_NQR_line_MHz": 0.671}}}, "ground_state": {"method": "r²SCAN", "program": "dft", "energy_above_hull_meV_per_atom": 0, "magnetic_order": "none"}, "notes_on_the_results": {"notes": ["By Löwdin's projections, O2's p orbital along the axis of Vzz holds 1.64 electrons, and the two across it 1.74 each on average; O4's p orbital along the axis of Vzz holds 1.62 electrons, and the two across it 1.75 each on average; O5's p orbital along the axis of Vzz holds 1.64 electrons, and the two across it 1.74 each on average. These counts move charge from anions to cations, so they compare only between sites with like neighbours, and to about 0.03 electron. So small an imbalance says little about the gradient.", "Where the asymmetry is near 1, Vzz's sign and axis say little.", "The remaining notes are on the crystal's structure and ground state.", "An estimate puts this formula's other structure higher. It rests on a stored DFT result in the DFT code's r²SCAN."]}, "run_times": {"this_property": ["r²SCAN single point with electric field gradients (32 atoms, 108 k-points): 21 s on 16 vCPUs (AMD EPYC).", "r²SCAN single point (32 atoms, 108 k-points): 26 s on 16 vCPUs (AMD EPYC).", "Together these used 13 vCPU-minutes."]}}